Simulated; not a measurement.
{"formula": "Ag2Mo2O7", "space_group": "P-1", "property": "point defect", "of": {"defect": "F on O's site", "site": ["O", "2i", 0.1669, 0.0537, 0.6667]}, "method": {"name": "r²SCAN supercell at one k-point, searched from several starting structures in PBEsol, corrected for its size, and set against HSE06's band edges", "program": "VASP 6.6.1, with our DFT code for the band edges and the permittivity, and pydefect 0.10.1 for the correction"}, "notes": ["Only the nearest neighbours are listed, so longer bonds may be left out. In such a compound of Mo, HSE06's gap may be too wide as well as too narrow, and the levels' depths err with it. The edges' error also passes into the formation energies of charged states, and of those with a shallow or localised carrier.", "The remaining notes are on the crystal's structure and ground state.", "r²SCAN puts Cu's and Ag's filled d levels too high, so such a compound's gap is typically 0.8 to 1.5 eV too narrow, and can close."], "caution": "Some of these results are doubtful; see the notes after them.", "values": {"host_band_gap_eV": 3.08, "stable_charges": [1, 0], "further_charges_may_be_stable": true, "transition_levels": [{"charges": "+1/0", "above_valence_band_eV": 2.1, "below_conduction_band_eV": 0.99, "kind": "electron localised at the defect"}], "formation_energy_with_fermi_level_at_valence_band_top_eV": {"+1": -1.15, "0": 0.95, "-1": 4.09}, "formation_energy_with_fermi_level_in_mid_gap_eV": 0.39, "growth_for_these_energies": {"chemical_potentials_from_elements_at_0_K_eV": {"F": -2.54, "O": -0.83}, "in_equilibrium_with": ["elemental Ag", "solid Ag₄Mo₅O₁₇ (structure by analogy)", "solid Ag₂F from the Materials Project"]}, "unpaired_electrons": {"+1": 0, "0": 1}, "capture_of_a_carrier": {"charge_before": 0, "captures": "hole", "zero_phonon_line_eV": 2.1, "relaxation_energy_eV": 0.69, "mean_phonon_energy_meV": 68, "huang_rhys_factor": 10.1, "classical_barrier_to_nonradiative_capture_eV": 0.72, "emission_peak_if_radiative_eV": 1.41, "emission_width_at_300_K_eV": 0.55}}, "structure": {"cell": {"a": 6.07, "b": 7.523, "c": 7.672, "alpha": 111.51, "beta": 92.5, "gamma": 113.14}, "sites": [["Ag", "2i", 0.2061, 0.2135, 0.2255], ["Ag", "2i", 0.2266, 0.7286, 0.5428], ["Mo", "2i", 0.2408, 0.7295, 0.0433], ["Mo", "2i", 0.3293, 0.3247, 0.7472], ["O", "2i", 0.075, 0.3789, 0.8928], ["O", "2i", 0.1388, 0.7502, 0.8383], ["O", "2i", 0.1669, 0.0537, 0.6667], ["O", "2i", 0.2501, 0.3902, 0.5647], ["O", "2i", 0.3571, 0.6409, 0.2682], ["O", "2i", 0.374, 0.9904, 0.2174], ["O", "2i", 0.4955, 0.3347, 0.0329]], "relaxed_in": "r²SCAN", "starting_structure": "a measured one from the Crystallography Open Database"}, "ground_state": {"method": "r²SCAN", "program": "our DFT code", "energy_above_hull_meV_per_atom": 0, "magnetic_order": "none"}, "notes_on_the_results": {"notes": ["Charges from +1 to −1 were calculated, in a supercell of 88 atoms whose images lie 10.0 Å apart. There, at one mean-value k-point, away from Γ, VASP relaxed twelve defect structures with PBEsol, and then, with r²SCAN, the best at each charge that the defect held. A relaxation stops, often at its first step in the second functional, once it is predicted to gain under 4 meV more in the first or 8 meV in the second, and that gain is counted. One that runs out of steps may have up to 50 meV left. The size correction (after Kumagai and Oba) uses a static permittivity of 10 to 24 by axis. Of three sites it is on the one that is lowest at a charge of +1, by 0.27 and 0.39 eV in PBEsol. Its other charges were started only there, and on another site its levels may differ. Of the seven sites that O has, only three were calculated.", "Aligned by the mean electrostatic potential, HSE06's valence-band top lies 0.75 eV below r²SCAN's, and its conduction-band bottom 0.34 eV above r²SCAN's, whose gap is 2.00 eV with the supercell's settings. Unless it is said below, a deep level stays put while those edges move, so its depth changes by that edge's shift.", "At the level (+1/0) the electron is localised on a single Mo (one with 1 F and 5 O neighbours). Its energy is taken from the orbital that it fills, in the distorted cell with that orbital empty, since r²SCAN would spread it out, and moves with the conduction-band bottom from r²SCAN to HSE06. It isn't known whether the defect can turn negative, since no starting structure put a second electron into the first one's distortion.", "At a charge of +1, it has 1 Mo at 1.90 Å, where O had 1 Mo at 1.72 Å. At a charge of 0 the defect has the localised electron. 67% of its orbital is on one Mo, with 12% on one O nearby. The Mo's 5 bonds to O, of 1.71 to 2.39 Å, change by between −0.01 and +0.11 Å, and its bond to F, of 1.90 Å, lengthens by 0.04 Å.", "At a charge of −1 it or the atoms near it can rearrange, but the best such structure that was found misses being stable by 0.06 eV where it comes nearest: it has 1 Mo at 1.97 Å, where O had 1 Mo at 1.72 Å.", "By these energies the crystal can't form from O₂ at 1000 K and 1 bar (−1.10 eV for O), so the growth that needs the least of that gas is taken, whether or not it is the best.", "At a charge of 0 the defect can capture a hole from the valence-band top, which frees 2.10 eV. The atoms then move, by 3.1 amu^½ Å in mass-weighted distance, and give 0.69 eV to phonons, so the emission peaks at 1.41 eV. Of that relaxation, 0.22 eV is the correction for the cell's size, mostly for the ions' polarisation beyond it. The motion and its forces are only those within the cell. By the forces that set off that motion, the phonons' mean energy is 68 meV, and so the Huang–Rhys factor is 10. That makes the band 0.51 eV wide at half its height in the cold, and 0.55 eV at 300 K. The two states' parabolas cross 0.72 eV up, which is the classical barrier to capture without light. Any error in HSE06's gap passes into these energies. Stiff modes rule the phonons' mean energy, so the Huang–Rhys factor is a lower bound. The hole is taken from its band's edge, though by this method it first traps itself in this crystal, by 0.35 eV, which would lower the zero-phonon line by as much. In our tests in GaN, this method's emission peaks were 0.15 to 0.9 eV too low.", "At a charge of −1 the extra electrons spread widely from each of the search's usual starting structures that settled in PBEsol, whose conduction band lies too low. So three distorted starting structures were relaxed again at a k-point where that band lies 0.22 eV higher. The lowest structure that kept those electrons localised was relaxed in r²SCAN at the usual k-point, and kept them there too.", "By this method an electron also traps itself in the perfect crystal, by 0.28 eV, so no more than the rest of its depth binds it to the defect.", "With the Fermi level less than 1.15 eV above the valence-band top its energy is below zero, so it would form until it had pushed the Fermi level back.", "Another form of this crystal is 2 meV per atom lower, so this one may be unstable to a distortion that this supercell can't hold."], "on_the_method": {"known_error": "Twenty donors' levels were 0.15 eV from measured ones on average, but the seven deeper than 0.1 eV were 0.4 off and the worst 1.4; formation energies were 0.5 eV off for Schottky and Frenkel pairs, nearly all in halides, and a like calculation of neutral oxygen vacancies was 0.8 eV off."}}, "run_times": {"this_property": ["Our DFT code, r²SCAN single point (22 atoms, 36 k-points): 15 s on 4 vCPUs (AMD EPYC).", "Our DFT code, HSE06 single point with band energies (22 atoms, 36 k-points, bands at 2 k-points): 2.8 min on 16 vCPUs (AMD EPYC).", "Our DFT code, r²SCAN single point with band energies (22 atoms, 64 k-points, bands at 4 k-points): 10 s on 16 vCPUs (AMD EPYC).", "Our DFT code, r²SCAN DFPT Γ-point phonons, permittivity and Born charges with their ground state (22 atoms, 64 k-points, further k-points of its own for the field's response): 92 s on 16 vCPUs (AMD EPYC).", "pydefect, finite-size charge corrections, 15 runs: 2 to 6 s each on 4 vCPUs, summing to 43 s.", "Its runs, timed or not, include those on the perfect crystal, and any on an element, but not those behind its hull of competing phases."]}}